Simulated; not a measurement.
{"formula": "SrCu2Sb2O4Se2", "space_group": "I4/mmm", "property": "plasma frequency and Fermi velocity", "method": {"name": "r²SCAN+rVV10", "program": "The DFT code and BoltzTraP2 26.3.1", "known_error": "In our tests on 28 metals, its plasma frequencies missed the measured ones by 13% in the median and were mostly too high, most of all in the magnets Fe and FeSn, at 1.7 and 2.6 times the measured."}, "notes": ["BoltzTraP2 interpolated the bands from 273 irreducible k-points. The sums over the Fermi surface are at 300 K, without spin–orbit coupling. The plasma frequency is Drude's, unscreened. All electrons are taken to have one mean free path λ, which isn't calculated. Correlations that make electrons heavier are left out."], "values": {"plasma_frequency_eV": 2.69, "rms_fermi_velocity_1e5_m_per_s": 4.07, "resistivity_times_mean_free_path_1e-16_ohm_m2": 29.2, "lowest_plasma_frequency_eV": 0.43, "highest_plasma_frequency_eV": 3.28, "resistivity_times_mean_free_path_along_best_axis_1e-16_ohm_m2": 19.8, "resistivity_times_mean_free_path_along_worst_axis_1e-16_ohm_m2": 549}, "structure": {"cell": {"a": 3.765, "c": 26.177}, "sites": [["Sr", "2a", 0, 0, 0], ["Cu", "4d", 0, 0.5, 0.25], ["Sb", "4e", 0, 0, 0.4018], ["O", "8g", 0, 0.5, 0.064], ["Se", "4e", 0, 0, 0.1919]], "relaxed_in": "r²SCAN+rVV10", "starting_structure": "a calculated one from the Alexandria database"}, "ground_state": {"method": "r²SCAN+rVV10", "program": "dft", "energy_above_hull_meV_per_atom": 105, "magnetic_order": "none"}, "notes_on_the_results": {"notes": ["The plasma frequency is 3.28 eV in the ab plane and 0.43 along c, with a root mean square of 2.69. On their own k-mesh, these sums have 0.28 states per eV and atom at the Fermi level.", "The resistivity times λ is 19.8 × 10⁻¹⁶ Ω m² in the ab plane and 549 along c, with a harmonic mean of 29.2."]}, "run_times": {"this_property": ["r²SCAN+rVV10 single point with band energies, 5 runs (11 atoms, 256 k-points): from 5 s (bands at 51 k-points) to 30 s (bands at 320 k-points) on 16 vCPUs, summing to 93 s.", "BoltzTraP2, band interpolation and Boltzmann transport, 3 runs (11 atoms, 4 bands): from 3 s (51 irreducible k-points) to 4 s (273 irreducible k-points) on 4 vCPUs (AMD EPYC), summing to 10 s.", "Together these used 25 vCPU-minutes."]}}